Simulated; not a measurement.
{"material": "amorphous SiO₂/largely crystalline HfO₂ with an oxide layer of 50% Dy and 50% W", "family": "dipole layers between amorphous silica and largely crystalline hafnia", "design": {"dopant": "Dy", "codopant": "W", "share": 50}, "added_cations_1e14_per_cm2": {"Dy": 3.63, "W": 3.63}, "method": "Learned potentials made this structure. NEP89 quenched the two films, and PET-MAD relaxed them, and then, with every mass set to 25 u, melted the middle of the stack at 5000 K, held it at 3200 K for 4.5 ps, cooled it to 1400 K in 9 ps and then to 100 K, and relaxed it. r²SCAN in our DFT code at 500 eV (PAW, Γ point, dipole correction) then relaxed it for up to 12 steps, towards 0.12 eV/Å. Atoms tagged 0 stayed where the potentials put them, and those tagged 2 moved as one body. The undoped stacks' and crystalline oxides' values were calculated beforehand in our DFT code, with the same PAW files. A threshold shift is the vacuum step of a blank, which is the same stack with a layer of HfO₂, less this stack's. The learned potential is poor for open 4f shells, so it melted Y in place of Dy, and only the DFT relaxation tells the two apart. There Dy is trivalent, with its 4f electrons held in the core, so their levels are left out of the gap.", "check_against_measurements": "This method missed its check: for six elements, differences between mean shifts were 0.32 V off, where 0.25 was allowed and predicting no change gives 0.44. That supports a large change's direction, and not its size. The other quantities are unchecked. Measured with Dy alone, in other stacks: about −0.25 V from a 1 nm cap, of which an unknown share reached the interface (Van Elshocht et al., Journal of Vacuum Science and Technology B 27, 209, 2009). No measured shift was compared for W.", "limits": "There is no silicon channel, gate metal or fixed charge, and the layer was put at the interface by hand. The potentials have no explicit long-range electrostatics. PET-MAD's energies favour large dipoles more than r²SCAN's do, so it probably exaggerates differences between layers. The slab's free faces can set its gap. The melt's height is fixed by an assumed volume for each oxide, which the added thickness mostly repeats.", "note": "This is one small glass. Its step scatters from glass to glass by 0.6 to 1.2 V, depending on the layer, so only the mean of many is a prediction. A state's shares are as our DFT code divides it among the atoms, and another division would give other shares.", "caution": "Some of these results are doubtful; see the notes after them.", "zero_of_the_shifts": "The blank only adds HfO₂ to HfO₂, which should shift nothing, yet its vacuum step lies 0.26 ± 0.05 V from that of the stack with no layer, for an unknown cause. So the zero of these shifts is unsure by about that much, and those from the blank were mostly more negative than the measured ones.", "threshold_shift_of_all_cells_V": {"mean": -0.297, "standard_error": 0.073, "cells": 128, "mean_from_the_stack_with_no_layer": -0.032}, "r2SCAN": {"vacuum_step_hafnia_less_silica_eV": -2.357, "slab_gap_eV": 2.457, "highest_filled_state_shares": {"Si": 0.03, "O": 0.95, "Hf": 0.0, "W": 0.0, "Dy": 0.02}, "lowest_empty_state_shares": {"Si": 0.0, "O": 0.38, "Hf": 0.07, "W": 0.55, "Dy": 0.01}, "threshold_shift_V": 0.44, "largest_force_left_eV_per_angstrom": 1.033, "dopants": {"Dy": {"effective_coordination_number": 5.18, "oxygen_bond_angstrom": 2.245, "share_of_its_oxygens_on_Si": 0.36, "share_of_its_oxygens_on_Hf": 0.41}, "W": {"effective_coordination_number": 4.49, "oxygen_bond_angstrom": 1.837, "share_of_its_oxygens_on_Si": 0.05, "share_of_its_oxygens_on_Hf": 0.58}}, "Si_O_Si_bridges": 45, "oxygens_on_one_Si": 7, "O_O_bonds": 0}, "structure_from_the_learned_potentials": {"cell_angstrom": [10.5, 10.5, 30.0], "elements": "Si Si O O Si O Si O O O O O Si O O O Si O O O O Si O O Si O O O O O Si O O O O O O Si O O Si O O O Si O O O O O O Si O Si O O O Si O Si Si O Si Si Si Si Si O Si O Si O O O O Hf O Hf O O Hf O O Hf Hf Hf O Hf Hf O Hf O O O O O O O O Hf Hf O O O Hf Hf O Hf O O O O O Hf O O Hf Hf O O O Hf O O O O O Hf O O O Hf Hf O O O O Hf Hf Hf O O O O W O W O O O O O O Dy O O O O Dy Dy O O O O W O W O Dy O", "tags": "11101100101010010100111100111001100011101110011100100000011110100000011022212222111112112111122221212221221222112112221111211121112221221121212111111111111111111111111111", "positions_angstrom": [[9.023, 8.648, 11.514], [0.284, 5.069, 11.367], [9.184, 7.78, 10.149], [8.092, 8.083, 7.87], [0.265, 2.988, 9.183], [8.6, 7.901, 12.888], [3.524, 4.917, 7.896], [3.116, 3.634, 6.951], [2.217, 8.494, 10.271], [4.098, 6.416, 5.404], [4.345, 3.462, 11.68], [0.769, 2.7, 5.975], [1.366, 8.196, 11.62], [2.774, 8.664, 6.374], [2.64, 6.227, 7.537], [7.763, 1.462, 9.724], [5.498, 5.743, 6.036], [0.49, 4.471, 9.824], [1.29, 6.825, 5.448], [4.812, 10.078, 5.968], [4.772, 8.177, 9.83], [3.526, 4.804, 11.035], [0.79, 6.647, 11.641], [6.168, 1.493, 11.741], [6.309, 0.128, 6.162], [5.06, 5.32, 7.542], [5.425, 8.332, 12.38], [4.251, 6.149, 11.451], [3.435, 4.578, 9.457], [6.863, 2.955, 7.605], [2.055, 2.389, 6.931], [5.28, 2.227, 9.462], [2.166, 8.751, 12.973], [10.346, 6.828, 7.789], [1.585, 2.335, 8.489], [8.13, 5.674, 8.883], [3.812, 10.466, 10.955], [7.671, 0.968, 11.261], [8.609, 1.797, 12.268], [6.619, 6.899, 5.98], [10.125, 2.243, 12.064], [10.442, 2.039, 10.475], [6.74, 6.587, 10.869], [3.594, 10.123, 8.403], [2.75, 7.057, 6.143], [9.086, 5.267, 11.3], [6.794, 3.988, 10.72], [7.603, 9.111, 15.097], [6.418, 1.572, 5.403], [9.166, 7.465, 5.548], [7.971, 9.894, 11.34], [3.431, 10.082, 6.796], [10.021, 4.987, 6.038], [7.791, 7.989, 6.263], [2.642, 0.963, 6.433], [6.151, 4.342, 5.429], [6.517, 0.387, 7.747], [5.334, 7.358, 11.144], [0.051, 9.208, 11.715], [3.601, 9.343, 9.853], [5.655, 2.838, 10.915], [9.66, 3.036, 7.958], [7.703, 5.351, 10.461], [9.029, 7.041, 8.709], [10.364, 6.546, 6.178], [6.956, 3.012, 5.972], [6.589, 1.735, 8.632], [8.534, 3.008, 5.576], [9.867, 3.431, 6.383], [0.571, 1.382, 13.072], [8.847, 8.174, 14.497], [7.341, 9.453, 5.709], [6.05, 7.352, 24.591], [8.442, 9.101, 22.584], [3.242, 0.352, 24.539], [5.783, 3.573, 18.901], [5.721, 2.102, 22.78], [9.859, 0.348, 23.069], [6.049, 0.352, 24.591], [3.193, 9.103, 22.582], [5.788, 7.26, 19.452], [7.643, 0.813, 16.645], [9.658, 3.855, 20.831], [2.939, 2.186, 20.447], [1.164, 0.33, 17.856], [7.194, 9.101, 24.169], [7.213, 7.236, 20.906], [8.298, 2.165, 20.468], [4.608, 7.352, 23.065], [4.779, 3.978, 16.968], [2.515, 9.439, 20.564], [1.127, 7.532, 17.413], [0.694, 9.41, 19.314], [5.721, 5.601, 22.779], [3.192, 2.103, 22.582], [0.8, 0.349, 24.595], [3.192, 5.605, 22.582], [2.098, 4.792, 17.988], [8.49, 3.853, 24.543], [8.385, 5.638, 20.437], [1.946, 5.599, 24.169], [6.05, 3.853, 24.593], [0.47, 9.1, 22.781], [10.038, 3.873, 17.097], [7.195, 5.601, 24.17], [1.945, 2.1, 24.169], [7.262, 6.006, 18.658], [7.194, 2.101, 24.17], [0.8, 3.85, 24.597], [3.241, 3.852, 24.538], [4.327, 7.338, 20.914], [1.828, 7.234, 20.089], [8.442, 2.103, 22.585], [3.198, 5.541, 20.469], [9.118, 8.233, 18.63], [3.242, 7.352, 24.541], [9.858, 7.35, 23.07], [4.609, 3.853, 23.065], [4.252, 0.234, 20.858], [4.344, 3.817, 20.952], [3.574, 6.464, 16.152], [0.36, 3.673, 18.985], [0.47, 5.6, 22.783], [9.129, 0.326, 20.922], [4.311, 2.149, 18.959], [9.759, 7.365, 20.936], [0.469, 2.1, 22.784], [5.222, 0.17, 19.001], [1.841, 3.972, 20.444], [1.907, 10.104, 16.09], [0.802, 7.35, 24.594], [1.947, 9.098, 24.168], [9.858, 3.849, 23.07], [1.706, 0.619, 20.942], [8.491, 7.352, 24.544], [8.491, 0.35, 24.542], [9.992, 5.716, 18.928], [8.406, 8.982, 20.487], [4.609, 0.353, 23.066], [1.268, 10.179, 14.1], [5.72, 9.103, 22.779], [3.057, 10.014, 18.63], [8.442, 5.604, 22.584], [10.167, 9.11, 14.601], [3.247, 4.79, 16.613], [8.835, 6.83, 15.366], [8.794, 2.28, 16.716], [6.631, 9.415, 19.771], [1.646, 2.077, 18.651], [2.13, 4.576, 11.782], [4.912, 9.21, 15.068], [5.175, 0.353, 16.982], [6.658, 1.635, 19.457], [4.601, 10.213, 12.879], [10.287, 1.134, 16.625], [2.545, 3.956, 15.193], [7.136, 3.994, 20.405], [7.414, 3.465, 17.513], [3.513, 8.663, 16.675], [2.299, 2.879, 13.304], [8.651, 2.904, 15.127], [9.458, 2.164, 18.86], [0.097, 3.753, 12.492], [4.659, 5.521, 19.072], [0.297, 7.528, 18.941], [5.052, 8.479, 18.123], [6.305, 10.333, 15.597], [2.954, 0.902, 13.817], [8.55, 5.467, 16.956], [6.11, 0.928, 14.274]]}, "structure_after_r2SCAN": {"cell_angstrom": [10.5, 10.5, 30.0], "elements": "Si Si O O Si O Si O O O O O Si O O O Si O O O O Si O O Si O O O O O Si O O O O O O Si O O Si O O O Si O O O O O O Si O Si O O O Si O Si Si O Si Si Si Si Si O Si O Si O O O O Hf O Hf O O Hf O O Hf Hf Hf O Hf Hf O Hf O O O O O O O O Hf Hf O O O Hf Hf O Hf O O O O O Hf O O Hf Hf O O O Hf O O O O O Hf O O O Hf Hf O O O O Hf Hf Hf O O O O W O W O O O O O O Dy O O O O Dy Dy O O O O W O W O Dy O", "tags": "11101100101010010100111100111001100011101110011100100000011110100000011022212222111112112111122221212221221222112112221111211121112221221121212111111111111111111111111111", "positions_angstrom": [[9.104, 8.677, 11.454], [0.321, 5.078, 11.357], [9.228, 7.789, 10.117], [8.092, 8.083, 7.87], [0.272, 2.998, 9.17], [8.711, 7.847, 12.787], [3.524, 4.917, 7.896], [3.116, 3.634, 6.951], [2.265, 8.462, 10.222], [4.098, 6.416, 5.404], [4.358, 3.465, 11.671], [0.769, 2.7, 5.975], [1.429, 8.196, 11.587], [2.774, 8.664, 6.374], [2.64, 6.227, 7.537], [7.751, 1.47, 9.738], [5.498, 5.743, 6.036], [0.514, 4.478, 9.813], [1.29, 6.825, 5.448], [4.812, 10.078, 5.968], [4.815, 8.149, 9.77], [3.546, 4.811, 11.025], [0.815, 6.66, 11.637], [6.179, 1.526, 11.752], [6.309, 0.128, 6.162], [5.06, 5.32, 7.542], [5.436, 8.349, 12.315], [4.288, 6.148, 11.427], [3.444, 4.568, 9.454], [6.863, 2.955, 7.605], [2.055, 2.389, 6.931], [5.28, 2.232, 9.461], [2.252, 8.735, 12.913], [10.346, 6.828, 7.789], [1.585, 2.335, 8.489], [8.13, 5.674, 8.883], [3.871, 10.441, 10.908], [7.692, 0.98, 11.278], [8.656, 1.817, 12.252], [6.619, 6.899, 5.98], [10.18, 2.245, 12.05], [10.456, 2.05, 10.459], [6.78, 6.592, 10.873], [3.594, 10.123, 8.403], [2.75, 7.057, 6.143], [9.116, 5.263, 11.294], [6.812, 3.999, 10.725], [7.876, 8.341, 15.244], [6.418, 1.572, 5.403], [9.166, 7.465, 5.548], [8.035, 9.911, 11.322], [3.431, 10.082, 6.796], [10.021, 4.987, 6.038], [7.791, 7.989, 6.263], [2.642, 0.963, 6.433], [6.151, 4.342, 5.429], [6.517, 0.387, 7.747], [5.366, 7.351, 11.099], [0.129, 9.232, 11.636], [3.639, 9.31, 9.819], [5.672, 2.857, 10.899], [9.66, 3.036, 7.958], [7.731, 5.353, 10.462], [9.029, 7.041, 8.709], [10.364, 6.546, 6.178], [6.956, 3.012, 5.972], [6.589, 1.735, 8.632], [8.534, 3.008, 5.576], [9.867, 3.431, 6.383], [0.659, 1.372, 13.008], [9.214, 7.856, 14.337], [7.341, 9.453, 5.709], [6.681, 6.912, 24.007], [9.073, 8.66, 22.0], [3.873, -0.089, 23.954], [6.429, 3.058, 18.52], [6.352, 1.661, 22.196], [10.49, -0.092, 22.485], [6.68, -0.088, 24.007], [3.824, 8.662, 21.997], [6.431, 6.87, 18.819], [8.501, 0.371, 15.99], [10.301, 3.384, 20.19], [3.563, 1.778, 19.912], [1.626, 0.096, 17.559], [7.825, 8.66, 23.584], [7.838, 6.793, 20.298], [9.011, 1.698, 19.858], [5.239, 6.911, 22.48], [5.625, 3.52, 16.545], [3.06, 9.018, 20.027], [1.76, 7.08, 16.877], [1.231, 8.949, 18.841], [6.352, 5.16, 22.195], [3.823, 1.662, 21.998], [1.431, -0.092, 24.01], [3.823, 5.164, 21.998], [2.85, 4.529, 17.82], [9.121, 3.412, 23.959], [8.974, 5.178, 19.84], [2.577, 5.158, 23.585], [6.68, 3.412, 24.009], [1.102, 8.66, 22.197], [10.793, 3.475, 16.653], [7.826, 5.16, 23.585], [2.576, 1.659, 23.585], [7.891, 5.534, 18.063], [7.826, 1.66, 23.585], [1.431, 3.409, 24.013], [3.872, 3.411, 23.953], [4.999, 6.864, 20.308], [2.455, 6.854, 19.543], [9.073, 1.662, 22.001], [3.799, 5.127, 19.84], [9.728, 7.785, 18.036], [3.873, 6.912, 23.956], [10.489, 6.909, 22.485], [5.24, 3.412, 22.481], [4.821, -0.208, 20.356], [5.025, 3.434, 20.33], [4.412, 6.081, 15.857], [1.087, 3.293, 18.478], [1.101, 5.159, 22.198], [9.767, -0.124, 20.362], [4.963, 1.682, 18.495], [10.382, 6.931, 20.362], [1.1, 1.659, 22.2], [5.808, -0.302, 18.536], [2.468, 3.526, 20.073], [2.288, 9.684, 15.881], [1.433, 6.909, 24.01], [2.578, 8.658, 23.584], [10.489, 3.409, 22.486], [2.239, 0.253, 20.245], [9.122, 6.911, 23.96], [9.122, -0.09, 23.958], [10.624, 5.297, 18.401], [9.046, 8.537, 19.907], [5.24, -0.088, 22.482], [1.404, 10.176, 14.085], [6.351, 8.662, 22.194], [3.609, 9.636, 18.151], [9.073, 5.163, 22.0], [10.332, 8.992, 14.51], [4.109, 4.464, 16.454], [9.549, 6.397, 14.9], [9.472, 1.85, 16.247], [7.27, 8.936, 19.198], [2.438, 1.823, 18.067], [2.16, 4.599, 11.786], [5.137, 9.138, 14.87], [6.111, 0.324, 16.646], [7.282, 1.128, 19.121], [4.781, 10.308, 12.773], [11.108, 0.928, 15.884], [3.186, 3.738, 15.13], [7.782, 3.548, 19.98], [8.271, 2.849, 17.396], [3.807, 8.184, 16.317], [2.365, 2.862, 13.26], [9.079, 2.905, 14.891], [10.369, 1.461, 18.272], [0.138, 3.758, 12.484], [5.267, 5.134, 18.409], [0.888, 7.074, 18.392], [5.593, 8.189, 17.582], [6.797, 9.823, 15.276], [3.091, 0.903, 13.75], [9.155, 4.895, 16.299], [6.914, 0.278, 13.831]]}, "notes_on_the_results": {"known_limit": "Where our DFT code holds a lanthanide's 4f shell in the core, it uses pslibrary's PAW files with an added f projector. That projector was set by agreement with VASP, so a repeat in VASP isn't wholly independent. "}, "run_times": ["melt and quench of 2 cells with the learned potential PET-MAD, 64 runs (170 atoms): 2,054 to 5,430 s each on 4 vCPUs (AMD EPYC, Intel Xeon).", "r²SCAN relaxation in our DFT code, 128 runs (170 atoms): 115 to 960 s each on 16 vCPUs (AMD EPYC, Intel Xeon).", "HSE06 single point in our DFT code, 4 runs (170 atoms): 704 to 1,156 s each on 16 vCPUs (AMD EPYC, Intel Xeon)."]}